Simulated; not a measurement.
{"formula": "Y8Co5", "space_group": "P2_1/c", "property": "pair of antisites", "of": {"defect": "Co and Y on each other's sites", "charge": 0}, "method": {"name": "r²SCAN supercell, relaxed in a fixed cell", "program": "dft", "known_error": "It wasn't checked against measurement; in our tests larger cells changed it by up to 0.52 eV, and may change it by more where the two atoms aren't neighbours or leave their sites."}, "notes": ["An element's sites are numbered in the order in which the structure lists them.", "The remaining notes are on the crystal's structure and ground state.", "r²SCAN puts the magnetic metals Cr, Fe and Co too low in energy beside many of their compounds, so one that has been made can seem unstable, most of all where that element is among its competing phases.", "r²SCAN can give a metal moments that are too large, or that the real one lacks, and can choose the wrong order."], "caution": "Some of these results are doubtful; see the notes after them.", "structure": {"cell": {"a": 7.119, "b": 7.251, "c": 24.562, "beta": 101.61}, "sites": [["Y", "4e", -0.0025, 0.1807, 0.1656], ["Y", "4e", 0.134, 0.0157, 0.5651], ["Y", "4e", 0.1798, 0.6899, 0.197], ["Y", "4e", 0.2246, 0.1573, 0.9431], ["Y", "4e", 0.3269, 0.1807, 0.8002], ["Y", "4e", 0.307, 0.5438, 0.5828], ["Y", "4e", 0.3571, 0.686, 0.9626], ["Y", "4e", 0.478, 0.6754, 0.8249], ["Co", "4e", 0.0173, 0.6432, 0.4834], ["Co", "4e", 0.1273, 0.5216, 0.7734], ["Co", "4e", 0.1724, 0.0517, 0.364], ["Co", "4e", 0.3435, 0.0265, 0.2188], ["Co", "4e", 0.4839, 0.1079, 0.4051]], "relaxed_in": "r²SCAN", "starting_structure": "a measured one from the Crystallography Open Database"}, "values": {"energy_to_exchange_two_nearby_atoms_eV": null}, "ground_state": {"method": "r²SCAN", "program": "dft", "energy_above_hull_meV_per_atom": 42, "magnetic_order": "antiferromagnetic"}, "notes_on_the_results": {"notes": ["Those differ slightly, which adds to the error of any difference between the runs, and can by itself fail a check.", "Its energy isn't settled. The relaxation of its likeliest form didn't finish, and that may lie lower than the rest. In a supercell of 104 atoms that repeats every 10.2 Å, the calculation gave 1.79 eV for the exchange of Co2–Y1 (3.01 Å). The cell's net moment changed by 5.03 μB. A lone swap's energy in this crystal may be very different, so nothing here counts as a value. Co1–Y2 (2.86 Å), Co4–Y8 (2.97 Å), Co2–Y1 (2.87 Å), Co5–Y3 (3.85 Å), Co2–Y5 (2.86 Å), Co4–Y5 (2.94 Å), Co4–Y1 (2.78 Å), Co5–Y2 (2.82 Å), Co1–Y6 (2.88 Å), Co4–Y8 (2.83 Å), Co5–Y7 (2.80 Å), Co4–Y3 (2.71 Å), Co5–Y4 (2.81 Å), Co1–Y4 (2.91 Å), Co3–Y2 (3.09 Å), Co2–Y3 (2.88 Å), Co3–Y7 (3.05 Å), Co5–Y5 (3.01 Å), Co4–Y5 (2.90 Å), Co1–Y5 (6.41 Å), Co5–Y1 (5.37 Å), Co4–Y6 (3.34 Å), Co5–Y8 (2.84 Å), Co1–Y6 (2.95 Å), Co1–Y1 (3.65 Å), Co2–Y8 (2.79 Å), Co3–Y8 (3.03 Å), Co3–Y1 (2.98 Å), Co3–Y3 (2.83 Å), Co1–Y2 (3.37 Å), Co4–Y1 (5.20 Å), Co4–Y3 (3.79 Å), Co5–Y7 (3.27 Å), Co4–Y8 (5.41 Å), another Co4–Y8 (5.41 Å), Co1–Y7 (5.08 Å), Co1–Y7 (4.79 Å) and Co3–Y7 (4.96 Å) don't count, since on relaxing one of the two atoms goes back to its own site, or to another site of its element, or a like atom takes the site that it left. But the exchange of Co1–Y2 (2.86 Å) then leaves another defect, with an atom of Co 2.4 Å from the nearest Co site. That takes only about 1.2 eV, on the relaxation's k-points and with no further check, so the crystal may disorder more easily than its swap suggests."]}, "run_times": {"this_property": ["The learned potential PET-OMat, relaxations of a supercell with an antisite pair, 2 runs (104 atoms): 4.5 min (58 defect positions) and 6.6 min (46 defect positions) on 16 vCPUs (AMD EPYC).", "r²SCAN relaxation in a fixed cell, 56 runs (104 atoms, 9 k-points, spin-polarised): from 10 min (7 steps) to 3.1 h (43 steps) on 16 vCPUs, summing to 37 h.", "r²SCAN single point, 52 runs (spin-polarised): from 65 s (52 atoms, 18 k-points) to 31 min (104 atoms, 9 k-points) on 16 vCPUs, summing to 9.1 h.", "r²SCAN single point, 2 runs (104 atoms, 72 k-points, spin-polarised): 15 to 35 min each on 32 vCPUs.", "r²SCAN relaxation in a fixed cell, with its SCF unconverged, 3 runs (104 atoms, 9 k-points, spin-polarised): from 2.8 h to 5.5 h (7 steps) on 16 vCPUs, summing to 13 h.", "r²SCAN relaxation in a fixed cell, out of memory (104 atoms, 9 k-points, spin-polarised): 8 s on 32 vCPUs (AMD EPYC).", "r²SCAN relaxation in a fixed cell, unfinished, 4 runs (104 atoms, 9 k-points, spin-polarised): 5.3 h each on 16 vCPUs (AMD EPYC), summing to 21 h.", "r²SCAN relaxation in a fixed cell (104 atoms, 9 k-points, spin-polarised, 7 steps): 10 h on 32 vCPUs (Intel Xeon).", "r²SCAN single point, with its SCF unconverged (104 atoms, 9 k-points, spin-polarised): 4.6 h on 16 vCPUs (Intel Xeon).", "r²SCAN single point (104 atoms, 9 k-points, spin-polarised): 2.7 h on 32 vCPUs (Intel Xeon).", "Together these used 1805 vCPU-hours.", "Its runs, timed or not, include those on the perfect crystal."]}}